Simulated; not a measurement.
{"formula": "K2ZrSi3O9", "space_group": "P6_3/m", "property": "Seebeck coefficient against doping and temperature", "of": {"carriers": "holes"}, "method": {"name": "Boltzmann equation at a constant relaxation time, on HSE06's bands with spin–orbit coupling, as our own script fitted them to its levels and r²SCAN's", "program": "The DFT code and BoltzTraP2 26.3.1", "known_error": "In our only tests with gaps over 1 eV in r²SCAN, on three oxides and TiCoSb, whose gaps reach 2.2 eV, it fell short of all 14 measured coefficients, typically by a third. Our checks add no k-points between the lines that a note describes, so a value can occasionally be off by several times what they show, above all where many bands cross near an edge, as in a supercell."}, "notes": ["Each mass is that of one parabolic band with as many holes and the same conductivity or Seebeck coefficient.", "The values without an axis are for grains of all orientations side by side.", "While one sign of carrier conducts, the coefficient depends on how the relaxation time changes with energy, and not on its length. The second set of values has scattering in proportion to the density of states, which in doped crystals missed measurements by more, nearly always falling short, and sometimes had the wrong sign.", "Doping only moves the Fermi level in the static crystal's bands, which is crude at 10²¹ per cm³. Phonon drag and polarons are left out, and whether the crystal can be so doped or so heated isn't calculated.", "The remaining notes are on the crystal's structure and ground state.", "The gap in r²SCAN is typically 20 to 30% too narrow, by our tests."], "caution": "Some of these results are doubtful; see the notes after them.", "structure": {"cell": {"a": 6.927, "c": 10.242}, "sites": [["K", "4f", "1/3", "2/3", 0.0547], ["Zr", "2b", 0, 0, 0], ["Si", "6h", 0.3859, 0.1241, 0.25], ["O", "6h", 0.4841, 0.3949, 0.25], ["O", "12i", 0.0161, 0.7611, 0.6167]], "relaxed_in": "r²SCAN", "starting_structure": "a measured one from the Crystallography Open Database"}, "values": {"net_doping_per_cm3": [1e+18, 1e+19, 1e+20, 1e+21], "seebeck_coefficient_microvolt_per_K": {"300 K": [756, 557, 360, 171], "600 K": [833, 634, 436, 241], "900 K": [866, 668, 470, 272]}, "seebeck_coefficient_with_scattering_by_density_of_states_microvolt_per_K": {"300 K": [711, 513, 316, 129], "600 K": [808, 610, 412, 222], "900 K": [862, 664, 466, 272]}, "seebeck_coefficient_by_axis_microvolt_per_K": {"a": {"300 K": [765, 567, 370, 190], "600 K": [863, 664, 467, 272], "900 K": [892, 694, 496, 297]}, "c": {"300 K": [749, 551, 353, 158], "600 K": [804, 606, 407, 209], "900 K": [834, 635, 437, 238]}}, "conductivity_over_relaxation_time_1e18_per_ohm_m_s": {"300 K": [0.0051, 0.051, 0.5, 4.5], "600 K": [0.0037, 0.037, 0.37, 3.5], "900 K": [0.0031, 0.031, 0.3, 2.9]}, "conductivity_over_relaxation_time_by_axis_1e18_per_ohm_m_s": {"a": {"300 K": [0.0031, 0.031, 0.3, 2.8], "600 K": [0.0027, 0.027, 0.27, 2.6], "900 K": [0.0026, 0.026, 0.25, 2.5]}, "c": {"300 K": [0.009, 0.09, 0.89, 8.1], "600 K": [0.0057, 0.057, 0.56, 5.2], "900 K": [0.0041, 0.041, 0.4, 3.8]}}, "fermi_level_below_the_valence_band_top_eV": {"300 K": [-0.17, -0.11, -0.05, 0.02], "600 K": [-0.4, -0.28, -0.16, -0.03], "900 K": [-0.64, -0.46, -0.28, -0.09]}, "conductivity_mass_in_electron_masses": {"300 K": [5.6, 5.6, 5.6, 6.2], "600 K": [7.6, 7.6, 7.7, 8.1], "900 K": [9.2, 9.2, 9.3, 9.6]}, "seebeck_mass_in_electron_masses": {"300 K": [7.6, 7.6, 7.6, 7.4], "600 K": [6.9, 6.9, 6.9, 6.8], "900 K": [6.0, 6.0, 6.0, 5.8]}, "highest_power_factor_over_relaxation_time_1e10_W_per_m_K2_s": {"300 K": 13, "600 K": 20, "900 K": 22}, "doping_at_that_power_factor_per_cm3": {"300 K": 1e+21, "600 K": 1e+21, "900 K": 1e+21}, "seebeck_coefficient_at_that_power_factor_microvolt_per_K": {"300 K": 171, "600 K": 241, "900 K": 272}, "gap_of_these_bands_eV": 6.68}, "ground_state": {"method": "r²SCAN", "program": "dft", "energy_above_hull_meV_per_atom": 0, "magnetic_order": "none"}, "notes_on_the_results": {"notes": ["The holes are so heavy that they may hop rather than move in bands, which the calculation assumes.", "The bands are r²SCAN's, corrected by a fit to HSE06's own levels at 40 k-points. Near the edges the fit misses a point that is left out of it by about 9 meV, on average.", "The bands have a gap of 6.68 eV, against a gap of 5.63 eV in r²SCAN with spin–orbit coupling.", "Within 0.3 eV of their top, the valence bands have maxima at M (3 valleys), at K (2 valleys, 0.03 eV lower), at M (one valley, 0.13 eV lower), at L (one valley, 0.15 eV lower) and further off at other points. Valleys with a barrier of under 15 meV between them count as one. Where two bands cross, the interpolation can make the crossing look like a valley.", "The sums count the calculated bands' states within 1.2 eV of the band edges, with BoltzTraP2's limit on the Fermi function's argument (fd._FD_XMAX) set to 60. For the second set, our script finds the mean squared velocity at each energy in bins of 0.005 meV, on up to eight randomly shifted k-meshes.", "BoltzTraP2 interpolated the bands from 117 k-points that symmetry leaves distinct, and misses further points near the edges by about 5 meV. The crystal's lattice planes lie up to 10.2 Å apart, so each k-point near a band edge was put on a line of 16 across the zone, at right angles to those planes. As a check, the sums were repeated with lines of half as many, and with a Fourier series that is smoother from one line to the next, each time with other random shifts. That changes the given tables of Seebeck coefficients and conductivities by 4% or less, with a coefficient's size taken as at least 86 μV/K and at most 500.", "The highest power factor is sought among the dopings of 10¹⁷ to 10²¹ per cm³ that give the coefficient the carriers' own sign, and leave the Fermi level within 0.5 eV of the gap. At 300, 600 and 900 K it is still rising at one of those limits."]}, "run_times": {"this_property": ["r²SCAN+SOC single point with band energies, 4 runs (30 atoms, 48 k-points): from 14 s (bands at 6 k-points) to 78 s (bands at 39 k-points) on 16 vCPUs, summing to 2.9 min.", "Gaussian-process model of a hybrid's correction to the bands, 4 runs: 1 to 2 s each on 4 vCPUs (AMD EPYC), summing to 6 s.", "HSE06+SOC single point with band energies, 7 runs (30 atoms, 18 k-points, light settings): from 75 s (bands at 4 k-points) to 3.3 min (bands at 5 k-points) on 32 vCPUs, summing to 17 min.", "r²SCAN+SOC single point with band energies, 2 runs (30 atoms, 48 k-points): 1.8 min (bands at 42 k-points) and 3.2 min (bands at 41 k-points) on 16 vCPUs (Intel Xeon).", "BoltzTraP2, band interpolation and Boltzmann transport, 3 runs (30 atoms): from 34 s to 83 s (both of those: 25 bands, 117 irreducible k-points) on 4 vCPUs, summing to 2.9 min.", "BoltzTraP2, band interpolation and search for valleys (30 atoms, 25 bands, 40 irreducible k-points): 3 s on 4 vCPUs (Intel Xeon).", "Together these used 11 vCPU-hours."]}}